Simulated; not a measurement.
{"formula": "Fe3PdN", "space_group": "Pm-3m", "property": "barrier to an atom's migration", "of": {"atom": "N", "mechanism": "vacancy", "path": "the easiest"}, "method": {"name": "r²SCAN in a supercell, on paths from nudged elastic bands in the learned potential PET-OMat", "program": "The DFT code, with UPET 0.3.1 and ASE 3.30 for the paths", "known_error": ""}, "notes": ["The barrier is the least energy, above the lowest form of one isolated vacancy, at which the hops that were found join into an endless path. The energy to make the vacancy, its binding to other defects, and zero-point motion are left out.", "The supercell has 80 atoms and repeats every 10.9 Å, with the crystal's lattice held. The vacancy is neutral, since the crystal is a metal.", "The potential's own figures and the size corrections come from structures that the learned potential PET-OMat relaxed and DFT didn't. The potential was trained on PBE.", "Each energy has its own size correction, for the strain between the defect and its periodic copies, which the potential finds in a cell of 320 atoms.", "The search follows a limited number of forms and hops, and can miss a lower path.", "Fixed settings of the search for hops, unless a run says otherwise: BFGS relaxes the defect's forms to 0.015 eV/Å or for 150 steps, whichever comes first. Each hop is first relaxed halfway along, in up to 5 of the roomiest ways past the atoms in between. Only hops that may bear on a barrier, and a few more, get a band, by one of those ways. Another way gets one only if its middle lies below that band's top, so a lower way can be missed. A band starts with 5 to 9 images between its ends, and has springs of 1 eV/Å² and the improved tangent. FIRE moves it to 0.3 eV/Å or for 25 steps, and then, with its top image climbing and looser limits for the others, to 0.04 eV/Å or for 80 steps. A band that passes a resting place is split there. A top image that hasn't settled is then moved on its own, by BFGS. A hop is given up if its ends relax to other places, if over 0.12 eV/Å is left on its top image, or if an atom jumps over 2.2 Å between images. In a larger cell BFGS relaxes each form and saddle to 0.01 eV/Å or for 110 steps, with a saddle kept from moving along its unstable mode, or along its band if none is found. It counts as lost there if its fastest atom's distance to one of its 4 nearest neighbours changes by over 0.3 Å. Any band still running 120 minutes into the search is stopped, and so is any relaxation at 180 minutes.", "Fixed settings of the denser bands in PET-OMat: up to 12 hops that still have no saddle, and may decide the easiest path or the barrier that was asked for, get such bands from two starts, and keep the lower. Those have 7 to 35 images between their ends, whatever number the run has set, and springs of 5 eV/Å². FIRE moves them whole for up to 250 steps, and only then do their top images climb, by BFGS. They are given up 220 minutes into the search, and in this potential the search's other two limits on time are 180 minutes longer than usual.", "Fixed settings of DFT's correction of a hop: it takes up to 10 quasi-Newton steps, which start from the potential's force constants and move no atom over 0.2 Å. They end once the next is predicted to change the energy by under 0.02 eV, or 0.06 after the last that is allowed, and that change is added. A saddle whose first forces reach 0.15 eV/Å (rms) is also tested by a step off it, if any step is left.", "The remaining notes are on the crystal's structure and ground state.", "r²SCAN can give a metal moments that are too large, or that the real one lacks, and can choose the wrong order."], "caution": "Some of these results are doubtful; see the notes after them.", "values": {"barrier_eV": 2.79, "path_crosses_the_crystal": "in all three directions", "hops_calculated_in_DFT": [{"between": "two N sites", "length_Å": 3.85, "direction": "along ⟨100⟩", "saddle_above_the_lowest_form_eV": 2.79}, {"between": "two N sites", "length_Å": 5.44, "direction": "along ⟨110⟩", "saddle_above_the_lowest_form_eV": 3.01}], "neighbours_of_the_moving_atom": {"at_the_limiting_saddle": "2 Fe at 1.76 Å and 2 Pd at 2.15 Å", "nearest_other_atom_there": "Fe at 2.48 Å", "nearest_Fe_there_had_they_not_moved": "1.45 to 1.53 Å", "nearest_Fe_when_it_is_on_its_lattice_site": "6 at 1.92 Å"}, "size_correction_in_the_barrier_eV": -0.03, "by_the_learned_potential_alone": {"barrier_eV": 2.15, "energies_along_the_limiting_hop_without_size_correction_eV": [0.0, 0.62, 1.67, 2.18, 1.78, 1.34, 1.79, 2.18, 1.67, 0.63, 0.0], "limiting_hop_bows_by_Å": 1.8}}, "structure": {"cell": {"a": 3.846}, "sites": [["Fe", "3c", 0, 0.5, 0.5], ["Pd", "1a", 0, 0, 0], ["N", "1b", 0.5, 0.5, 0.5]], "relaxed_in": "r²SCAN", "starting_structure": "a calculated one from the Materials Project"}, "ground_state": {"method": "r²SCAN", "program": "dft", "energy_above_hull_meV_per_atom": 0, "magnetic_order": "ferromagnetic"}, "notes_on_the_results": {"notes": ["In the potential, and before any correction for the cell's size, the limiting hop has a resting place on the way, 0.84 eV below the saddle.", "The supercell's net moment is 141.1 μB with the vacancy at rest, and 140.5 at the saddle. Each was started from one pattern of spins, and other states of the spins or orbitals, which weren't searched, could shift the barrier.", "On the potential's vacancy and saddle, r²SCAN found forces of 0.14 eV/Å (rms). Relaxing them in r²SCAN moved atoms by up to 0.16 Å. That took 1 step for the vacancy and 2 steps for the saddle.", "To the potential this lattice is squeezed, with a mean pressure of 3.3 GPa, which can shift its own values. PET-OMat takes no spins as input, and learned mostly from parallel ones.", "In the supercell the potential has 2.18 eV for the saddle that limits its own easiest path, and on the same structures, with no atom moved, a second potential, MACE-MPA-0, has 2.55 eV."]}, "run_times": {"this_property": ["The learned potential PET-OMat, relaxations and nudged elastic bands for a vacancy's hops, then single points of the smaller cell in MACE-MPA-0 (79 atoms, at least 2 paths, minima and saddles relaxed again with 319 atoms): 13 min on 16 vCPUs (AMD EPYC).", "The learned potential PET-OMat, finite-difference Hessian to precondition DFT's steps, 3 runs (79 atoms): 60 to 63 s each on 4 vCPUs (AMD EPYC), summing to 3.1 min.", "r²SCAN single point, 9 runs (79 atoms, 4×4×4 k-mesh, spin-polarised): 62 s to 8.4 min each on 16 vCPUs (AMD EPYC), summing to 42 min.", "Together these used 15 vCPU-hours."]}}